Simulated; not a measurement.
{"formula": "NiAl2TeO6", "space_group": "C2/c", "property": "effective masses", "method": {"name": "r²SCAN+U without spin–orbit coupling or phonons, as the bare bands' conductivity masses, averaged over each edge's carriers at 300 K", "program": "The DFT code and BoltzTraP2 26.3.1"}, "notes": ["A carrier's mass is the harmonic mean over directions.", "The distance to the next band is the least at one k-point, among the states within 0.1 eV of the edge.", "Spin–orbit coupling on its heavy atoms can change the masses markedly.", "The moments are held in their order, which a real crystal may have lost at 300 K. Another order, even of nearly the same energy, can halve or double a heavy mass.", "These masses can depend strongly on the U, and with the same U two codes differed by a quarter in one of our tests. Real carriers in such a crystal may hop as small polarons, which are left out.", "The remaining notes are on the crystal's structure and ground state.", "In our tests on oxides of divalent Mn or Ni, the gap in r²SCAN with a U was mostly too narrow, by up to 1.8 eV.", "r²SCAN+U can choose the wrong magnetic order, or give one to a crystal that really has none."], "caution": "Some of these results are doubtful; see the notes after them.", "values": {"electron_mass_mₑ": 1.8, "electron_masses_by_direction_mₑ": {"along b": 0.94, "at 2° from c": 1.9, "at 2° from the normal to the bc plane": 25}, "electron_density_of_states_mass_mₑ": 2.4, "effective_density_of_conduction_states_at_300_K_per_cm3": 9.2e+19, "distance_to_the_next_conduction_band_of_its_spin_eV": 0.42, "hole_mass_mₑ": 4.1, "hole_masses_by_direction_mₑ": {"at 23° from [101]": 2.1, "along b": 7.2, "at 11° from [10−1]": 8.7}, "hole_density_of_states_mass_mₑ": 6.7, "effective_density_of_valence_states_at_300_K_per_cm3": 4.4e+20, "distance_to_the_next_valence_band_of_its_spin_eV": 0.0}, "structure": {"cell": {"a": 10.09, "b": 8.578, "c": 5.442, "beta": 104.08}, "sites": [["Ni", "4e", 0, 0.0906, 0.25], ["Al", "8f", 0.2089, 0.4047, 0.2636], ["Te", "4e", 0, 0.7178, 0.25], ["O", "8f", 0.105, 0.1083, 0.6447], ["O", "8f", 0.1196, 0.2391, 0.1136], ["O", "8f", 0.1641, 0.4447, 0.5443]], "relaxed_in": "r²SCAN+U (U = 2.4 eV on Ni)", "starting_structure": "a calculated one from the Alexandria database"}, "ground_state": {"method": "r²SCAN+U", "program": "dft", "energy_above_hull_meV_per_atom": 70, "magnetic_order": "antiferromagnetic", "kind_of_order_is_decided_in_this_method": false}, "notes_on_the_results": {"notes": ["The magnetic cell is twice as large as the crystal's primitive cell. That folds the bands, so the next band can be the same one, brought from another wavevector.", "The remaining notes are on the crystal's structure and ground state.", "The magnetic order is undecided, since the lowest states are too close to rank with confidence."], "on_the_method": {"known_error": "We have no test on magnets or on bands as narrow as its holes', whose masses depend strongly on the functional and the U, and whose real carriers often hop as small polarons."}}, "run_times": {"this_property": ["r²SCAN+U single point with band energies, 6 runs (40 atoms, 90 k-points, spin-polarised): from 23 s (bands at 1 k-point) to 2.5 min (bands at 320 k-points) on 16 vCPUs (AMD EPYC), summing to 9.3 min.", "BoltzTraP2, band interpolation and Boltzmann transport (40 atoms, 12 bands, 555 irreducible k-points): 7 s on 4 vCPUs (AMD EPYC).", "Together these used 2.5 vCPU-hours."]}}